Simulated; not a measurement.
{"formula": "In2Te2Se", "space_group": "Cc", "property": "point defect", "of": {"defect": "interstitial Te"}, "method": {"name": "r²SCAN+rVV10 supercell at one k-point, searched from several starting structures in PBEsol, corrected for its size, and set against HSE06's band edges", "program": "VASP 6.6.1, with our DFT code for the band edges and the permittivity, and pydefect 0.10.1 for the correction", "known_error": "This sort of defect wasn't checked systematically, but donors' levels deeper than 0.1 eV were 0.4 eV from measured ones on average, and anion vacancies' 0.6 eV; formation energies were 0.5 eV off for Schottky and Frenkel pairs, nearly all in halides, and a like calculation of neutral oxygen vacancies was 0.8 eV off."}, "notes": ["Charges from +2 to −2 were calculated, in a supercell of 50 atoms whose images lie 12.2 Å apart. There, at one mean-value k-point, away from Γ, VASP relaxed 22 defect structures with PBEsol, and then, with r²SCAN+rVV10, the best at each charge that the defect held. A relaxation stops, often at its first step in the second functional, once it is predicted to gain under 4 meV more in the first or 8 meV in the second, and that gain is counted. One that runs out of steps may have up to 50 meV left. The size correction (after Kumagai and Oba) uses a static permittivity of 10.8 to 15.1 by axis.", "Each charge's spin was chosen at a k-point that splits degenerate levels, and in PBEsol unless another came close there, so a higher one may be the true one. Only its likeliest places were calculated, so a lower one may have been missed. Only the nearest neighbours are listed, so longer bonds may be left out.", "The remaining notes are on the crystal's structure and ground state.", "The gap in r²SCAN+rVV10 is typically 20 to 30% too narrow, by our tests.", "With spin–orbit coupling a gap in r²SCAN+rVV10 is usually too narrow, so it needn't be nearer the real one than the gap without."], "caution": "Some of these results are doubtful; see the notes after them.", "structure": {"cell": {"a": 7.445, "b": 12.829, "c": 7.536, "beta": 109.44}, "sites": [["In", "4a", 0, 0.0895, 0], ["In", "4a", 0.046, 0.2575, 0.5094], ["Te", "4a", 0.1494, 0.2773, 0.9034], ["Te", "4a", 0.1939, 0.076, 0.3937], ["Se", "4a", 0.1397, 0.4185, 0.3629]], "relaxed_in": "r²SCAN+rVV10", "starting_structure": "a calculated one, made by putting other elements into a structure from the Materials Project or the Crystallography Open Database and relaxing it with the learned potential PET-OMat"}, "values": {"host_band_gap_eV": 1.69, "stable_charges": [2, 1, 0], "transition_levels": [{"charges": "+2/+1", "above_valence_band_eV": 0.3, "below_conduction_band_eV": 1.39}, {"charges": "+1/0", "above_valence_band_eV": 0.73, "below_conduction_band_eV": 0.96}], "formation_energy_with_fermi_level_at_valence_band_top_eV": {"+2": 0.36, "+1": 0.66, "0": 1.39, "-1": 3.17, "-2": 4.76}, "formation_energy_with_fermi_level_in_mid_gap_eV": 1.39, "growth_for_these_energies": {"favours_the_defect": "most", "chemical_potentials_from_elements_at_0_K_eV": {"Te": -0.01}, "in_equilibrium_with": ["the phases into which the crystal would decompose, in its place", "solid In₂Te₃ from our own calculations", "solid In₂Te₅ from the Materials Project"]}, "opposite_growth": {"chemical_potentials_from_elements_at_0_K_eV": {"Te": -0.28}, "in_equilibrium_with": ["the phases into which the crystal would decompose, in its place", "solid In₂Te₃ from our own calculations", "solid In₇Te₁₀ from the Materials Project"], "adds_to_formation_energy_eV": 0.26}, "unpaired_electrons": {"+2": 0, "+1": 1, "0": 0}, "capture_of_a_carrier": {"charge_before": 1, "captures": "electron", "zero_phonon_line_eV": 0.96, "relaxation_energy_eV": 0.24, "mean_phonon_energy_meV": 13, "huang_rhys_factor": 18.4, "classical_barrier_to_nonradiative_capture_eV": 0.54, "emission_peak_if_radiative_eV": 0.72, "emission_width_at_300_K_eV": 0.26}}, "ground_state": {"method": "r²SCAN+rVV10", "program": "our DFT code", "energy_above_hull_meV_per_atom": 11, "magnetic_order": "none"}, "notes_on_the_results": {"notes": ["Aligned by the mean electrostatic potential, HSE06's valence-band top lies 0.24 eV below r²SCAN+rVV10's, and its conduction-band bottom 0.16 eV above r²SCAN+rVV10's, whose gap is 1.28 eV with the supercell's settings. These values leave out spin–orbit coupling, which narrows the ground state's gap by 0.17 eV. Unless it is said below, a deep level stays put while those edges move, so its depth changes by that edge's shift.", "No negative state was found to be stable in the gap (though −2 misses by under 0.01 eV).", "At a charge of 0, it has 2 Se at 2.79 to 2.87 Å, 2 In at 3.01 to 3.22 Å and 2 Te at 3.53 to 3.58 Å, and one Se atom has moved 1.0 Å away from it. At a charge of +1, with one unpaired electron and 57% of the atoms' spin on one Te, it has 2 Se at 2.74 to 2.85 Å and 2 Te at 3.35 to 3.48 Å, and one Se atom has moved 1.1 Å away from it. At a charge of +2, it has 2 Se at 2.76 to 2.80 Å and 1 Te at 2.88 Å, and one Se atom has moved 0.8 Å away from it.", "At a charge of −2 it or the atoms near it can rearrange, but the best such structure that was found misses being stable by 0.00 eV where it comes nearest: it has 1 Se at 2.83 Å, 2 In at 2.94 to 3.00 Å and 1 Te at 3.03 Å, and one In atom has moved 1.9 Å away from it.", "These energies put the crystal 11 meV per atom above its competing phases of other formulas, which is within the functional's error, so it is taken as level with them, which narrows the chemical potentials' range or fixes them. From its element at 0 K, whatever else that would form, it costs 0.01 eV less.", "At a charge of +1 the defect can capture an electron from the conduction-band bottom, which frees 0.96 eV. The atoms then move, by 9.3 amu^½ Å in mass-weighted distance, and give 0.24 eV to phonons, so the emission peaks at 0.72 eV. Of that relaxation, 0.06 eV is the correction for the cell's size, mostly for the ions' polarisation beyond it. The motion and its forces are only those within the cell. By the forces that set off that motion, the phonons' mean energy is 13 meV, and so the Huang–Rhys factor is 18. That makes the band 0.13 eV wide at half its height in the cold, and 0.26 eV at 300 K. The two states' parabolas cross 0.54 eV up, which is the classical barrier to capture without light. Any error in HSE06's gap passes into these energies. Stiff modes rule the phonons' mean energy, so the Huang–Rhys factor is a lower bound. In our tests in GaN, this method's emission peaks were 0.15 to 0.9 eV too low.", "That near the valence-band top, and at so high a charge, (+2/+1) may not lie in the gap at all, given the error of the correction for the cell's size."]}, "run_times": {"this_property": ["Our DFT code, r²SCAN single point, 2 runs (10 atoms): 18 s (3×3×3 k-mesh) and 29 s (5×5×5 k-mesh) on 4 vCPUs.", "Our DFT code, r²SCAN single point with band energies, 3 runs (10 atoms): from 8 s (3×3×3 k-mesh, bands at 5 k-points) to 52 s (3×3×3 k-mesh, bands at 76 k-points) on 4 vCPUs, summing to 79 s.", "Our DFT code, HSE06 single point with band energies (10 atoms, 60 k-points, bands at 3 k-points): 2.7 min on 32 vCPUs (Intel Xeon).", "Our DFT code, r²SCAN DFPT Γ-point phonons, permittivity and Born charges with their ground state (10 atoms, 84 k-points, 135-point k-mesh for the density and further k-points of its own for the field's response): 7.0 min on 4 vCPUs (AMD EPYC).", "pydefect, finite-size charge corrections, 22 runs: 2 to 3 s each on 4 vCPUs, summing to 53 s.", "Its runs, timed or not, include those on the perfect crystal, and any on an element, but not those behind its hull of competing phases."]}}